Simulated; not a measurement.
{"material": "amorphous Zr₇₂Ta₂₁Lu₇ oxide", "nominal_atomic_percent": {"Lu": 2.28, "O": 67.43, "Ta": 6.84, "Zr": 23.45}, "how_its_cells_were_made": "The learned potential PET-MAD-S 1.6 cooled 6 melts of about 100 atoms (starting temperature 3600 to 4200 K) at 86 to 250 K/ps, with its pressure corrected to DFT's, to 45% of their starting temperature, and then to 300 K in a few ps. VASP, in r²SCAN+rVV10 without spin, then relaxed each glass's atoms and volume at 0 K. Springs kept the hot anions from pairing. So fast a quench leaves more disorder than a real glass has, and the composition may really crystallise or unmix.", "cell": "Number 1 of 6. One cell's values scatter about the glass's.", "atoms_in_the_cell": {"Lu": 3, "O": 68, "Ta": 7, "Zr": 23}, "structure": {"method": "A learned potential's quench, last relaxed in r²SCAN+rVV10 by our DFT code.", "cubic_cell_side_angstrom": 10.864, "positions_angstrom": {"Lu": [[9.67, 8.66, 10.79], [6.49, 8.94, 6.83], [8.59, 5.68, 5.75]], "O": [[8.58, 2.61, 7.62], [5.11, 4.45, 1.5], [0.26, 9.24, 3.28], [9.3, 9.84, 1.72], [1.01, 7.51, 5.71], [9.33, 6.62, 10.13], [7.32, 0.51, 4.37], [7.55, 8.29, 0.02], [4.62, 9.54, 10.72], [3.82, 3.47, 3.79], [4.42, 0.81, 4.37], [8.02, 5.36, 8.28], [6.05, 7.58, 8.43], [9.22, 4.02, 2.49], [3.75, 5.99, 9.13], [7.88, 5.58, 0.98], [6.88, 1.95, 9.74], [1.18, 4.9, 4.11], [7.28, 8.27, 3.01], [3.84, 3.53, 6.28], [5.05, 8.83, 5.05], [6.82, 4.12, 6.28], [4.22, 1.15, 9.92], [4.29, 6.13, 4.78], [6.85, 10.79, 1.32], [9.27, 3.33, 5.04], [9.16, 9.35, 4.86], [0.35, 9.87, 6.84], [7.05, 7.23, 5.68], [6.25, 4.58, 9.99], [8.14, 10.02, 7.4], [1.41, 3.34, 8.52], [1.8, 2.21, 3.13], [2.85, 7.63, 0.14], [10.16, 4.21, 10.02], [8.88, 10.55, 9.83], [10.62, 7.09, 1.57], [4.96, 10.0, 8.03], [2.38, 10.02, 2.18], [4.91, 7.56, 2.48], [0.9, 6.51, 8.79], [3.19, 3.82, 10.76], [10.32, 4.64, 6.98], [4.8, 3.14, 8.58], [6.5, 2.91, 3.98], [1.74, 1.15, 0.46], [9.38, 6.68, 4.01], [9.74, 7.11, 7.25], [4.82, 10.22, 2.4], [2.54, 7.83, 3.7], [2.03, 10.81, 4.83], [0.75, 9.35, 0.52], [6.64, 5.5, 3.85], [2.48, 5.63, 6.64], [2.62, 8.46, 8.01], [4.29, 1.88, 1.58], [2.56, 5.7, 1.9], [6.19, 1.59, 6.96], [9.69, 0.89, 6.27], [10.03, 1.55, 0.65], [3.19, 1.15, 7.04], [6.92, 2.45, 1.41], [5.42, 7.1, 0.01], [0.69, 3.77, 1.36], [10.69, 1.34, 8.77], [10.37, 1.08, 3.47], [10.58, 8.98, 8.87], [0.92, 2.44, 5.52]], "Ta": [[9.28, 8.4, 3.32], [10.06, 5.73, 8.53], [4.7, 1.02, 8.02], [5.85, 7.32, 4.1], [0.87, 8.05, 7.54], [9.74, 10.57, 8.07], [2.21, 6.25, 4.9]], "Zr": [[3.88, 5.84, 0.37], [6.04, 8.79, 1.23], [7.79, 2.01, 5.61], [5.21, 2.91, 10.78], [2.8, 3.6, 2.05], [6.94, 3.53, 8.27], [1.69, 7.93, 1.74], [10.62, 2.67, 7.12], [7.16, 6.48, 9.91], [7.12, 4.27, 2.29], [3.51, 9.77, 3.95], [5.22, 4.27, 5.0], [10.8, 3.13, 3.62], [9.94, 5.24, 0.98], [10.85, 10.57, 4.94], [2.89, 1.99, 5.04], [8.09, 0.99, 0.23], [6.03, 1.04, 2.98], [0.64, 2.58, 10.38], [3.11, 4.36, 8.11], [0.3, 0.03, 1.74], [4.24, 8.16, 9.23], [3.56, 0.16, 0.78]]}}, "density": {"method": "The volume that VASP's r²SCAN+rVV10 gave after the learned potential's quench.", "known_error": "It was 4% from the measured density (root mean square) in 45 oxide glasses and dense films.", "g_per_cm3": 6.45}, "thermal_conductivity": {"method": "Calculated by the harmonic theory of Allen and Feldman, in r²SCAN+rVV10 without spin, by our plane-wave PAW DFT code. That relaxed the cell's atoms again at its volume, to 0.003 eV/Å, and found its force constants by perturbation theory, at 500 eV and Γ. They were interpolated to 4×4×4 wavevectors, with the long-ranged forces of the Born charges. A mode's diffusivity sums its couplings to the others by the heat flux, and we gave that sum's delta function a Gaussian's standard deviation of 1.1 meV, which is four spacings of the lower half of the modes. The modes have Bose–Einstein statistics, and the structure is frozen at every temperature. Anharmonicity, the long free paths of sound waves, any electrons' heat and a film's interfaces are left out.", "known_error": "It usually reads low, and it failed its check on films. For about 55 bulk oxide glasses at room temperature, it gave a median 0.8 of the measured value, and 0.65 to 1.1 for eight in ten. About a quarter of those were measured as diffusivities, which we multiplied by our own heat capacities. For 19 oxide and nitride films the median was 0.8 too, but that range was 0.5 to 1.6, and it predicted the changes between one laboratory's films no better than assuming none. In–Zn and In–Ga–Zn oxides read 0.45 to 0.75, and no oxide of Hf or Zr could be checked. Other temperatures are nearly unchecked, and the cold values can be much lower still, as Si₃N₄'s was at 100 K.", "at_300_k_w_per_m_k": 0.928, "along_x_y_and_z_at_300_k_w_per_m_k": [0.917, 0.92, 0.949], "by_temperature_w_per_m_k": {"100 K": 0.447, "150 K": 0.633, "200 K": 0.767, "250 K": 0.861, "300 K": 0.928, "400 K": 1.01, "500 K": 1.06, "600 K": 1.08}}, "dielectric_response": {"method": "Perturbation theory in r²SCAN+rVV10 by our DFT code, on a shifted 2×2×2 mesh, with the ions' part from the harmonic modes at Γ. One soft mode can dominate that part in a cell.", "known_error": "These weren't themselves checked against measurements. In 356 oxide cells both constants were a median 2% above those of a method in VASP, whose static constant erred by about 25% against measured oxides. That one was 1.6 to 1.8 times too high for five of nine films with much La or Zr, and only 0.4 to 0.6 of the four highest measured constants, those of Nb₂O₅, SrTa₂O₆, LaLuO₃ and a bismuth borate.", "electronic_dielectric_constant": 4.55, "static_dielectric_constant": 20.0, "mean_born_charges_e": {"Lu": 3.96, "O": -2.53, "Ta": 5.83, "Zr": 5.18}}, "notes_on_the_results": {"remarks": ["2 of the 6 melts showed Bragg peaks at first, and ended amorphous only when cooled again, faster."]}, "run_times": ["r²SCAN+rVV10 relaxation, perturbation theory with a field and Allen–Feldman sums in our DFT code (101 atoms): 564 s on 16 vCPUs (AMD EPYC)."]}